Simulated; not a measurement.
{"formula": "CaAgGa3", "space_group": "I4mm", "property": "relaxed structure and formation energy", "method": {"name": "r²SCAN", "program": "dft", "known_error": "On alloys and other crystals with few anions or none in our tests, it missed measured formation enthalpies by 0.05 eV per atom and volumes by 1.5% on average. Its competing phases and elements may have used any of our builds. Put on one zero, their energies agreed within 0.13 meV per atom in nine of ten, but about one magnetic run in fifty ended in another state."}, "notes": ["A learned potential took the relaxation's first steps, and DFT finished it. No distortion of lower symmetry was looked for, except any that an order of spins or orbitals brings, so the crystal may be unstable against one.", "The hull is built from a list of measured and predicted phases of these elements, in the same method. Most of those were relaxed by a learned potential and then loosely by DFT, which in a few left the potential's cell as it was.", "In our tests the cohesive energies of 22 transition metals missed by 0.4 eV per atom on average, and a compound carries its elements' errors in proportion.", "The states at the Fermi level are averaged over about 0.1 eV.", "A label such as Ga1 counts that element's sites, in the structure's order.", "The formation energy is relative to fcc Ca, fcc Ag and α-Ga."], "structure": {"cell": {"a": 4.138, "c": 11.633}, "sites": [["Ca", "2a", 0, 0, 0], ["Ag", "2a", 0, 0, 0.388], ["Ga", "2a", 0, 0, 0.6075], ["Ga", "4b", 0, 0.5, 0.2447]], "relaxed_in": "r²SCAN", "before_relaxation": {"source": "a calculated one from the Alexandria database", "space_group": "I4mm", "cell": {"a": 4.135, "c": 11.994}, "sites": [["Ca", "2a", 0, 0, 0], ["Ag", "2a", 0, 0, 0.3905], ["Ga", "2a", 0, 0, 0.6065], ["Ga", "4b", 0, 0.5, 0.2456]]}}, "values": {"formation_energy_eV_per_atom": -0.38, "energy_above_hull_meV_per_atom": 26, "cohesive_energy_eV_per_atom": 3.07, "band_gap_eV": 0.0, "states_at_fermi_level_per_eV_per_atom": 0.35, "unenhanced_sommerfeld_coefficient_mJ_per_K2_per_mol_of_atoms": 0.82, "density_g_per_cm3": 5.95, "volume_Å3_per_atom": 19.92, "magnetic_order": "none", "dimensions_of_bonding": 3, "is_polar": true, "nearest_neighbours_Å": {"Ag–Ga": 2.55, "Ga–Ga": 2.61, "Ca–Ga": 3.18}, "neighbours": {"Ca": "12 Ga (4 at 3.18, 4 at 3.52 and 4 at 3.62 Å) and 4 Ag at 3.20 Å", "Ag": "5 Ga (1 at 2.55 and 4 at 2.66 Å) and 4 Ca at 3.20 Å", "Ga1": "1 Ag at 2.55 Å, 4 Ga at 2.61 Å and 4 Ca at 3.18 Å", "Ga2": "6 Ga (2 at 2.61 and 4 at 2.93 Å), 2 Ag at 2.66 Å and 4 Ca (2 at 3.52 and 2 at 3.62 Å)"}, "lowest_mixture_of_other_formulas": [{"formula": "Ca3Ag3Ga8", "space_group": "Immm", "share_of_atoms": 0.56, "formation_energy_eV_per_atom": -0.429, "structure_is_from": "OQMD"}, {"formula": "Ca2AgGa7", "space_group": "P-4m2", "share_of_atoms": 0.4, "formation_energy_eV_per_atom": -0.415, "structure_is_from": "the Materials Project"}, {"formula": "Ag", "share_of_atoms": 0.04}], "energy_above_that_mixture_meV_per_atom": 26}, "notes_on_the_results": {"notes": ["Another structure of this formula, one built by analogy with a form of EuAgGa₃, in space group I-4m2, lies 22 meV per atom below the crystal. That structure has a formation energy of −0.402 eV per atom and 19.8 Å³ per atom, and is listed with 5 atoms in its primitive cell. On its own mesh of k-points, that structure's gap is zero in r²SCAN.", "No moments survive from a start with parallel spins."]}, "run_times": {"relaxation_and_ground_state": ["The learned potential PET-MAD, first guess at the structure, which DFT may not use (5 atoms): 9 s on 4 vCPUs (Intel Xeon).", "r²SCAN single point, 4 runs (5 atoms): from 6 s (400 k-points, light settings) to 21 s (864 k-points) on 4 vCPUs (Intel Xeon), summing to 57 s.", "r²SCAN relaxation, 2 runs (5 atoms): 20 s (400 k-points, 6 steps) and 38 s (864 k-points, 5 steps) on 4 vCPUs (Intel Xeon).", "r²SCAN single point with band energies (5 atoms, 512 k-points, bands at 187 k-points): 36 s on 4 vCPUs (Intel Xeon).", "Together these used 11 vCPU-minutes."]}}